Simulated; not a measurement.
{"formula": "Ag2Cu2O3", "space_group": "I4_1/amd", "property": "lattice thermal conductivity", "of": {"temperature_K": 600}, "method": {"name": "the phonons' Boltzmann equation with three-phonon, four-phonon and isotope scattering but none by spins, and wave-like tunnelling between branches, on forces from r²SCAN", "program": "The DFT code, phono3py 4.13 and FourPhonon 1.3, with our own scripts for the force constants", "known_error": "In our test of r²SCAN near 300 K on 7 crystals with such strongly damped phonons, it was typically a factor of 1.4 from the measured value, and mostly too low. None of those was a metal or a magnet, or held hydrogen."}, "notes": ["The conductivity is a mean over directions, for the perfect lattice as it is at 0 K, whether or not that survives to this temperature.", "The force constants were fitted to the forces in 38 randomly displaced supercells, with Born charges found by perturbation theory with PBEsol+U, on the crystal as relaxed in that, with a U of 7 eV on Cu.", "The strongest bonds set the cubic forces' share, which says little of a loosely held atom.", "The carriers' medians are weighted by the heat that each mode carries, and that of the free path needn't be the product of the other two. These medians follow whichever modes still carry the heat, so more scattering can raise them.", "Branches are counted from the lowest at each wavevector.", "The phonons' mesh has 490 wavevectors, and a listed mode's share of the heat is that of all its equivalent wavevectors together. The modes nearest Γ also stand for the longer waves that the mesh misses, so their shares, and those of the lowest frequencies, depend on the mesh. The four-phonon rates are sampled at random, so the lifetime and share of a mode that is scattered mostly that way can be far off.", "Tunnelling between branches is in the conductivity, and is left out of the shares of the heat and of the medians.", "The grains' walls are taken to scatter every phonon. The values by axis within one grain have the bulk crystal's tunnelling.", "The heat capacity and the diffusivity too are the vibrations' alone.", "Wavevectors q are in the reciprocal axes of the conventional cell.", "The remaining notes are on the crystal's structure and ground state.", "r²SCAN binds monovalent Cu in oxides too weakly against divalent Cu and the metal, by about 0.1 eV for each Cu atom in our test against measurement. So it makes Cu₂O unstable against CuO and Cu, though the real one is stable.", "r²SCAN can choose the wrong magnetic order, or give one to a crystal that really has none."], "caution": "Some of these results are doubtful; see the notes after them.", "values": {"conductivity_W_per_m_K": 2.7, "conductivity_by_axis_W_per_m_K": {"a": 2.8, "b": 2.8, "c": 2.4}, "isotopically_pure_conductivity_W_per_m_K": 2.7, "conductivity_in_100_nm_grains_W_per_m_K": 2.4, "conductivity_by_axis_within_one_100_nm_grain_W_per_m_K": {"a": 2.6, "b": 2.6, "c": 2.1}, "frequency_below_which_heat_is_carried_in_100_nm_grains_cm-1": {"50%": 115, "90%": 286}, "percent_of_heat_by_the_lowest_three_branches_in_100_nm_grains": 33, "lattice_thermal_diffusivity_mm2_per_s": 0.9, "isochoric_heat_capacity_MJ_per_m3_K": 2.98, "heat_carriers": {"median_free_path_nm": 4.2, "median_speed_km_per_s": 2.0, "median_lifetime_ps": 1.6, "percent_of_heat_capacity_that_carries_half_the_heat": 4.8}, "frequency_below_which_heat_is_carried_cm-1": {"50%": 93, "90%": 278}, "percent_of_heat_by_frequency_cm-1": {"0 to 50": 34, "50 to 100": 19, "100 to 150": 8, "150 to 200": 12, "200 to 250": 11, "250 to 300": 8, "300 to 350": 2, "350 to 400": 2, "over 400": 4}, "percent_of_heat_by_branch": {"1": 17, "2": 13, "3": 9, "4": 3, "5": 3, "6": 1, "7 to 42": 54}, "modes_that_carry_the_most_heat": [{"branch": 2, "at": "q = (1/7, 0, 0)", "equivalent_wavevectors": 4, "frequency_cm-1": 10, "speed_km_per_s": 1.4, "lifetime_ps": 74, "percent_of_heat": 2.6}, {"branch": 1, "at": "q = (1/7, 0, 1/5)", "equivalent_wavevectors": 8, "frequency_cm-1": 12, "speed_km_per_s": 1.2, "lifetime_ps": 64, "percent_of_heat": 2.3}, {"branch": 2, "at": "q = (1/7, 0, 1/5)", "equivalent_wavevectors": 8, "frequency_cm-1": 26, "speed_km_per_s": 2.4, "lifetime_ps": 13, "percent_of_heat": 1.9}, {"branch": 1, "at": "q = (1/7, 0, 0)", "equivalent_wavevectors": 4, "frequency_cm-1": 8, "speed_km_per_s": 0.97, "lifetime_ps": 120, "percent_of_heat": 1.9}, {"branch": 1, "at": "q = (1/7, 1/7, 1/5)", "equivalent_wavevectors": 8, "frequency_cm-1": 25, "speed_km_per_s": 2.0, "lifetime_ps": 14, "percent_of_heat": 1.4}, {"branch": 3, "at": "q = (0, 0, 1/5)", "equivalent_wavevectors": 2, "frequency_cm-1": 37, "speed_km_per_s": 5.6, "lifetime_ps": 7.5, "percent_of_heat": 1.4}, {"branch": 5, "at": "q = (1/7, 0, 1/5)", "equivalent_wavevectors": 8, "frequency_cm-1": 51, "speed_km_per_s": 3.3, "lifetime_ps": 4.1, "percent_of_heat": 1.2}, {"branch": 2, "at": "q = (0, 0, 1/5)", "equivalent_wavevectors": 2, "frequency_cm-1": 8, "speed_km_per_s": 1.2, "lifetime_ps": 140, "percent_of_heat": 1.2}], "heat_capacity_weighted_anharmonic_linewidth_percent_of_frequency": 5.0, "cubic_forces_at_classical_thermal_displacements_percent_of_harmonic": 29, "four_phonon_percent_of_heat_carrying_phonons_scattering": 23, "tunnelling_percent_of_conductivity": 18}, "structure": {"origin_choice": 2, "cell": {"a": 5.871, "c": 10.718}, "sites": [["Ag", "8c", 0, 0, 0], ["Cu", "8d", 0, 0, 0.5], ["O", "4b", 0, 0.25, 0.375], ["O", "8e", 0, 0.25, 0.1372]], "relaxed_in": "r²SCAN", "starting_structure": "a measured one from the Crystallography Open Database"}, "ground_state": {"method": "r²SCAN", "program": "dft", "energy_above_hull_meV_per_atom": 8, "magnetic_order": "antiferromagnetic"}, "notes_on_the_results": {"notes": ["The forces are those of the antiferromagnetic state that was calculated, at 0 K. Its spins then have less symmetry than the crystal, so the fit averages the force constants over their domains, and misses the harmonic forces by 3.1%. Heat that the spins carry is left out, and so is their scattering of phonons. That scattering would lower the lattice's part, above all where the spins are disordered. In our test at 300 K, MnF₂, MnO and MnTe, and NiO and Fe₂O₃ with a U, came out at 0.7 to 1.4 times their measured conductivities, but Cr₂O₃ at 3.4 times.", "The conductivity would be 29% higher without four-phonon scattering, and unchanged in the relaxation-time approximation.", "Our own correction for the longest sound waves, which phono3py's mesh samples poorly, gives 6% of the conductivity.", "Tunnelling isn't calculated again for the mean values without four-phonon scattering, with one isotope of each element and in grains, but is held at 0.49 W/(m K).", "By the fitted force constants, the lowest optical mode at Γ is 39 cm⁻¹, with 89% of its kinetic energy on Ag; and the lowest mode of the waves that double the cell, at the zone-boundary point q = (0, 0, 1), is 23 cm⁻¹, moving the atoms mostly perpendicular to c, with 88% of its kinetic energy on Ag. Under 40 cm⁻¹ the fit can be off by tens of cm⁻¹, and can hide a weak instability.", "At 600 K its phonons are strongly damped. Heat then also shifts their frequencies, which is left out, and can change the value by a third or more.", "A separate calculation of its harmonic spectrum, by frozen waves, found no imaginary mode at its own wavevectors.", "The remaining notes are on the crystal's structure and ground state.", "In its magnetic order, a distortion strains the crystal by up to 1.0% and shifts atoms by up to 0.02 Å, which is averaged out in the structure that is given.", "Without a U, the gap in r²SCAN of a compound with moments on an open d shell can be several times too narrow."]}, "run_times": {"this_property": ["Drawing of randomly displaced supercells: 2 s on 4 vCPUs (Intel Xeon).", "r²SCAN single point, 42 runs (spin-polarised): from 47 s (112 atoms, 4 k-points) to 4.7 min (140 atoms, 12 k-points) on 16 vCPUs (AMD EPYC), summing to 70 min.", "PBEsol+U single point, 2 runs (28 atoms, 32 k-points, spin-polarised): 20 to 23 s each on 4 vCPUs (AMD EPYC).", "PBEsol+U single point (28 atoms, 128 k-points, spin-polarised): 33 s on 16 vCPUs (AMD EPYC).", "PBEsol+U search for the lowest filling of the orbitals (28 atoms, 8 k-points, spin-polarised, light settings): 29 s on 4 vCPUs (AMD EPYC).", "PBEsol+U relaxation (28 atoms, 60 k-points, spin-polarised, 6 steps): 43 s on 16 vCPUs (AMD EPYC).", "PBEsol+U single point with band energies, 2 runs (28 atoms, 128 k-points, spin-polarised): 27 s (bands at 4 k-points) and 64 s (bands at 76 k-points) on 16 vCPUs (AMD EPYC).", "PBEsol+U DFPT permittivity and Born charges with their ground state (28 atoms, 60 k-points, 1,296-point k-mesh for the field's response in a reduced basis, spin-polarised): 19 min on 32 vCPUs (Intel Xeon).", "phono3py and FourPhonon, phonon Boltzmann transport with three-phonon scattering and randomly sampled four-phonon processes, after a fit of force constants to given forces (14 atoms, 490 three-phonon q-points): 3.4 min on 16 vCPUs (AMD EPYC).", "Together these used 31 vCPU-hours."]}}